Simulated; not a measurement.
{"formula": "MgHgS2", "space_group": "Pmc2_1", "property": "spin–orbit splittings at the band edges", "method": {"name": "r²SCAN with spin–orbit coupling", "program": "dft", "known_error": "In our tests on 11 semiconductors with no atom heavier than tellurium, r²SCAN's split-off energies were typically 5% under the measured ones (in Carrier and Wei, arXiv:cond-mat/0403409), while its gaps are usually too narrow, and its spin splittings have had only one test against measurement (Sakano et al., arXiv:1205.3005)."}, "notes": ["The bands, and so the gap, were made self-consistent with spin–orbit coupling, with no atom moved.", "Coordinates of k are in the reciprocal axes of the conventional cell.", "The remaining notes are on the crystal's structure and ground state.", "The gap in r²SCAN is typically 20 to 30% too narrow, by our tests."], "structure": {"cell": {"a": 4.113, "b": 7.057, "c": 6.689}, "sites": [["Mg", "2a", 0, 0.1691, 0], ["Hg", "2b", 0.5, 0.3271, 0.4958], ["S", "2a", 0, 0.1538, 0.6341], ["S", "2b", 0.5, 0.3259, 0.1121]], "relaxed_in": "r²SCAN", "starting_structure": "a calculated one from the Alexandria database"}, "values": {"r²SCAN_gap_without_the_coupling_eV": 1.63, "r²SCAN_gap_with_the_coupling_eV": 1.62, "valence_top_at": "near k = (0.01, 0, 0)", "conduction_bottom_at": "Γ", "valence_spin_splitting_meV": 7, "valence_spin_splitting_coefficient_α_eV_Å": 0.32, "conduction_spin_splitting_meV": 0, "conduction_spin_splitting_coefficient_α_eV_Å": "under 0.05"}, "ground_state": {"method": "r²SCAN", "program": "dft", "energy_above_hull_meV_per_atom": 35, "magnetic_order": "none"}, "notes_on_the_results": {"notes": ["Without the coupling, neither edge is a threefold level that lies clear of the other bands, so no split-off energy is given.", "Spins at the valence edge: the band's two branches lie 6.9 meV apart. The edge lies 0.011 Å⁻¹ from Γ, where time reversal makes them meet, and 1.5 meV higher than the band there. Near Γ they part by 2αk, with a linear coefficient α of 0.32 eV Å along [1 0 0] and next to nothing across it. The spins keep mostly to one axis, along [0 1 0]. Their component along it makes up 98% of their squared length, with each direction of k weighted by its splitting squared. Rashba's pattern makes up 64% of the spins' squared length, with the same weights.", "Spins at the conduction edge: the band's two branches lie within 1 meV of each other. Near Γ they have no splitting that is linear in k, or one with a coefficient under 0.05 eV Å. The fit gives about 0.027, which is too small to be resolved here."]}, "run_times": {"this_property": ["r²SCAN+SOC single point with band energies (8 atoms, 54 k-points, with a search for the band edges over many further k-points): 30 s on 16 vCPUs (AMD EPYC)."]}}